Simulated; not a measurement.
{"material": "amorphous Ti₀.₆Si₀.₄O₁.₄₅N₀.₃₆ on InP", "family": "amorphous insulators on silicon, germanium and other cubic channels", "design": {"channel": "InP", "host": "Ti", "guest": "Si", "share": 0.4, "nitrogen": 0.2}, "what": "one cell of amorphous Ti₀.₆Si₀.₄O₁.₄₅N₀.₃₆", "formula": "Ti24N14O59Si16", "method": "Quenched from the melt with the learned potential PET-MAD, which also gave the vibrations, and relaxed with its cell in r²SCAN (our DFT code). The gap with vibrations is from one snapshot, so its difference from the gap at rest is noisy. A gap is at Γ. It passes over one filled level for every 20 anions, and up to as many empty ones that are spread over fewer than ten atoms. The optical permittivity is from r²SCAN in VASP.", "check_against_measurements": {"summary": "This method failed its check, against internal photoemission from one group on 12 channels and photoemission from seven groups on silicon. Between channels, a change in the insulator's conduction edge over the channel's valence edge was 0.68 eV off (root mean square), where 0.5 was allowed and predicting no change gives 0.70. A change of insulator was 0.69 eV off for electrons, against 0.64, and 0.87 for holes, against 0.92. Without silica, both were about twice as far off as predicting no change. Against internal photoemission, the conduction edges of insulators other than silica lay 0.5 eV too low on silicon, on average, and 0.5 eV too high on germanium. Barriers for holes were 0.7 eV too high on average, and Al₂O₃'s and HfO₂'s on silicon 0.9 to 2.3 eV too high. Nine of the alloy channels weren't compared, SiGe among them. The channel's gap, which the barrier for electrons subtracts, is unchecked, as are the density, the permittivity and the bonds.", "properties": {}}, "caveats": ["By our own rule, a cell is partly crystallised if its cations' strongest Bragg peak is over half a perfect crystal's. Glassy ones have 0.15 to 0.4 of it, and some lie between.", "The hybrid's gaps of these glasses can miss those of real films by about 2 eV either way. Silica's is 9.9 eV against a measured 8.9 (Afanas'ev and Stesmans, 2000)."], "quench_ps": 13.8, "partly_crystallised": false, "density_g_cm3": 2.928, "optical_permittivity_zz": 3.927, "gap_ev": {"r2scan": 2.947, "hse06": 4.011, "dielectric_dependent_pbe0": 4.818, "dielectric_dependent_pbe0_with_vibrations": 4.51}, "cations": {"Si": {"anions_around": 4.0, "median_bond_angstrom": 1.654}, "Ti": {"anions_around": 4.958, "median_bond_angstrom": 1.938}}, "largest_force_left_ev_angstrom": 0.029, "structure_from_learned_potential": {"lattice_angstrom": [[11.573, 0.0, 0.0], [0.0, 11.573, 0.0], [0.0, 0.0, 11.573]], "sites_fractional": [["O", 0.0753, 0.8074, 0.7468], ["O", 0.1304, 0.7418, 0.9555], ["O", 0.4843, 0.1462, 0.3139], ["O", 0.2699, 0.8907, 0.572], ["Ti", 0.9567, 0.8633, 0.3939], ["Ti", 0.8079, 0.8129, 0.583], ["Si", 0.2892, 0.3258, 0.8182], ["Ti", 0.8767, 0.4207, 0.965], ["O", 0.1898, 0.6695, 0.5875], ["O", 0.8644, 0.1912, 0.5506], ["N", 0.0691, 0.1779, 0.4109], ["Ti", 0.3942, 0.567, 0.7473], ["O", 0.883, 0.5945, 0.9451], ["N", 0.0489, 0.5867, 0.111], ["O", 0.9528, 0.4003, 0.6383], ["Ti", 0.0423, 0.6031, 0.9329], ["Si", 0.5224, 0.8134, 0.6434], ["O", 0.3679, 0.2658, 0.7205], ["O", 0.2075, 0.1426, 0.1439], ["Si", 0.9644, 0.2987, 0.2081], ["O", 0.4247, 0.0963, 0.0713], ["Si", 0.9269, 0.1967, 0.4256], ["O", 0.7218, 0.1485, 0.2101], ["Ti", 0.2731, 0.758, 0.0314], ["O", 0.8088, 0.5449, 0.3129], ["O", 0.2593, 0.1035, 0.3527], ["Ti", 0.0457, 0.6881, 0.6589], ["O", 0.3054, 0.4665, 0.8265], ["O", 0.4909, 0.8764, 0.966], ["O", 0.581, 0.6312, 0.0719], ["O", 0.887, 0.6283, 0.6018], ["N", 0.6634, 0.1225, 0.4486], ["O", 0.5009, 0.338, 0.4486], ["Si", 0.2031, 0.1756, 0.4675], ["O", 0.0626, 0.947, 0.3114], ["N", 0.7023, 0.7556, 0.9463], ["N", 0.9883, 0.7156, 0.3307], ["O", 0.7175, 0.4686, 0.7408], ["O", 0.8716, 0.0743, 0.3662], ["Ti", 0.6231, 0.8461, 0.3915], ["Ti", 0.4921, 0.6362, 0.2091], ["Ti", 0.6597, 0.1114, 0.8361], ["O", 0.9843, 0.1619, 0.1871], ["Ti", 0.4, 0.9922, 0.9438], ["O", 0.4092, 0.7224, 0.6213], ["O", 0.6248, 0.7811, 0.5524], ["O", 0.4351, 0.1361, 0.5446], ["O", 0.2902, 0.7451, 0.3993], ["Ti", 0.7014, 0.2689, 0.1192], ["O", 0.4149, 0.4728, 0.6286], ["Ti", 0.824, 0.4853, 0.6221], ["Si", 0.0146, 0.7066, 0.1842], ["Ti", 0.3579, 0.1352, 0.2166], ["O", 0.5058, 0.9496, 0.42], ["N", 0.8925, 0.3161, 0.3399], ["O", 0.2126, 0.1058, 0.5871], ["O", 0.3622, 0.6996, 0.9108], ["Ti", 0.0323, 0.4011, 0.7757], ["Si", 0.7803, 0.4135, 0.3588], ["O", 0.6756, 0.3701, 0.2746], ["Ti", 0.5049, 0.3584, 0.2902], ["Ti", 0.7543, 0.6476, 0.0399], ["O", 0.5732, 0.7307, 0.3087], ["Si", 0.7355, 0.0731, 0.3267], ["O", 0.8863, 0.3359, 0.8447], ["N", 0.0596, 0.5661, 0.7719], ["O", 0.9768, 0.8243, 0.5407], ["Ti", 0.147, 0.9, 0.8624], ["O", 0.7115, 0.4711, 0.9708], ["N", 0.4601, 0.5019, 0.2772], ["O", 0.2943, 0.9892, 0.8008], ["Ti", 0.3315, 0.0173, 0.6448], ["Si", 0.2474, 0.7001, 0.2728], ["O", 0.2658, 0.9125, 0.0044], ["O", 0.0392, 0.4374, 0.9478], ["Si", 0.7511, 0.1058, 0.5703], ["O", 0.7174, 0.9701, 0.8518], ["N", 0.7819, 0.9613, 0.5711], ["O", 0.6925, 0.1547, 0.6886], ["O", 0.7513, 0.43, 0.4932], ["Ti", 0.3995, 0.3193, 0.5663], ["Si", 0.6296, 0.4649, 0.8497], ["Ti", 0.5292, 0.709, 0.9334], ["Si", 0.2865, 0.757, 0.5403], ["Si", 0.8457, 0.6783, 0.3052], ["Si", 0.7119, 0.834, 0.8257], ["O", 0.5458, 0.3521, 0.8658], ["O", 0.3504, 0.2928, 0.2108], ["N", 0.0955, 0.3608, 0.1898], ["O", 0.8096, 0.7901, 0.7406], ["Si", 0.144, 0.4992, 0.1754], ["O", 0.3183, 0.276, 0.9503], ["N", 0.5343, 0.5766, 0.8327], ["Ti", 0.2352, 0.3091, 0.0988], ["N", 0.857, 0.7152, 0.1591], ["N", 0.3529, 0.7122, 0.1712], ["O", 0.1547, 0.305, 0.7838], ["O", 0.5021, 0.1047, 0.862], ["Si", 0.5184, 0.0907, 0.4405], ["O", 0.1959, 0.5688, 0.2878], ["O", 0.5438, 0.3066, 0.1158], ["O", 0.0489, 0.989, 0.9047], ["O", 0.7017, 0.9432, 0.2926], ["Ti", 0.5091, 0.2389, 0.973], ["O", 0.1483, 0.7716, 0.1896], ["O", 0.7919, 0.7715, 0.4007], ["Ti", 0.102, 0.0918, 0.2678], ["O", 0.4785, 0.9431, 0.6495], ["O", 0.8629, 0.3398, 0.1105], ["O", 0.5818, 0.7944, 0.7715], ["O", 0.2645, 0.3009, 0.4878], ["O", 0.2531, 0.4661, 0.0886], ["N", 0.6736, 0.2005, 0.9745]]}, "structure_after_r2scan": {"lattice_angstrom": [[11.607, -0.266, -0.226], [-0.266, 11.689, -0.176], [-0.226, -0.176, 11.458]], "sites_fractional": [["O", 0.0835, 0.7893, 0.7432], ["O", 0.1323, 0.7389, 0.9653], ["O", 0.4685, 0.1133, 0.3069], ["O", 0.2679, 0.8718, 0.595], ["Ti", 0.9558, 0.8725, 0.3813], ["Ti", 0.8227, 0.8402, 0.5896], ["Si", 0.282, 0.325, 0.8095], ["Ti", 0.8575, 0.4221, 0.9616], ["O", 0.2245, 0.6413, 0.6192], ["O", 0.8631, 0.1982, 0.5454], ["N", 0.0623, 0.1698, 0.4032], ["Ti", 0.3903, 0.5581, 0.7188], ["O", 0.8828, 0.5975, 0.9501], ["N", 0.0518, 0.5841, 0.123], ["O", 0.9475, 0.4077, 0.6434], ["Ti", 0.0398, 0.5992, 0.9507], ["Si", 0.5367, 0.82, 0.6476], ["O", 0.354, 0.258, 0.714], ["O", 0.1942, 0.1459, 0.1282], ["Si", 0.9594, 0.3026, 0.2041], ["O", 0.4177, 0.1025, 0.0628], ["Si", 0.9237, 0.1978, 0.4204], ["O", 0.7023, 0.1396, 0.2004], ["Ti", 0.2756, 0.7594, 0.0503], ["O", 0.8098, 0.5448, 0.3197], ["O", 0.2431, 0.0933, 0.3357], ["Ti", 0.0632, 0.6562, 0.6719], ["O", 0.3035, 0.4641, 0.8057], ["O", 0.4998, 0.8872, 0.9554], ["O", 0.5871, 0.6476, 0.0701], ["O", 0.9061, 0.633, 0.6056], ["N", 0.6565, 0.1215, 0.442], ["O", 0.4931, 0.3257, 0.4349], ["Si", 0.1973, 0.1578, 0.4571], ["O", 0.0387, 0.9484, 0.2713], ["N", 0.7173, 0.7703, 0.9528], ["N", 0.9951, 0.7141, 0.3495], ["O", 0.7138, 0.4885, 0.7376], ["O", 0.8601, 0.0783, 0.3572], ["Ti", 0.6266, 0.8423, 0.3968], ["Ti", 0.4957, 0.6375, 0.2038], ["Ti", 0.6588, 0.1177, 0.8313], ["O", 0.9664, 0.1664, 0.1759], ["Ti", 0.4031, 0.9942, 0.9385], ["O", 0.4281, 0.7211, 0.6232], ["O", 0.6364, 0.788, 0.558], ["O", 0.437, 0.126, 0.5422], ["O", 0.2929, 0.7372, 0.4191], ["Ti", 0.6951, 0.267, 0.1213], ["O", 0.4279, 0.4566, 0.6171], ["Ti", 0.8259, 0.495, 0.6259], ["Si", 0.0204, 0.7024, 0.2018], ["Ti", 0.3471, 0.1283, 0.2048], ["O", 0.5055, 0.9345, 0.429], ["N", 0.8943, 0.3192, 0.339], ["O", 0.2152, 0.0826, 0.5715], ["O", 0.3723, 0.7021, 0.9477], ["Ti", 0.0225, 0.393, 0.7872], ["Si", 0.7843, 0.4127, 0.3603], ["O", 0.6758, 0.3659, 0.2746], ["Ti", 0.5036, 0.3604, 0.2799], ["Ti", 0.7568, 0.6577, 0.0413], ["O", 0.5824, 0.7172, 0.3175], ["Si", 0.7233, 0.0706, 0.3189], ["O", 0.8668, 0.3377, 0.8377], ["N", 0.0689, 0.5546, 0.7906], ["O", 0.9755, 0.8805, 0.5311], ["Ti", 0.1509, 0.8888, 0.8682], ["O", 0.7029, 0.49, 0.9655], ["N", 0.4674, 0.5017, 0.267], ["O", 0.2911, 0.9881, 0.8038], ["Ti", 0.3324, 0.0093, 0.6477], ["Si", 0.2537, 0.6952, 0.2879], ["O", 0.2764, 0.9097, 0.0086], ["O", 0.022, 0.4318, 0.9564], ["Si", 0.7465, 0.1167, 0.5678], ["O", 0.7259, 0.9862, 0.8595], ["N", 0.7737, 0.9765, 0.5792], ["O", 0.6887, 0.1673, 0.6854], ["O", 0.7541, 0.429, 0.4952], ["Ti", 0.4028, 0.2984, 0.5577], ["Si", 0.6211, 0.4841, 0.8408], ["Ti", 0.5344, 0.7223, 0.9299], ["Si", 0.2979, 0.7438, 0.5595], ["Si", 0.8517, 0.6769, 0.3163], ["Si", 0.7284, 0.8497, 0.8342], ["O", 0.5395, 0.3664, 0.8534], ["O", 0.3504, 0.2864, 0.2073], ["N", 0.0948, 0.3573, 0.1881], ["O", 0.8251, 0.8134, 0.7477], ["Si", 0.1463, 0.4944, 0.1805], ["O", 0.3187, 0.2852, 0.9447], ["N", 0.5254, 0.59, 0.8237], ["Ti", 0.2333, 0.3074, 0.0926], ["N", 0.8668, 0.7133, 0.1699], ["N", 0.3581, 0.716, 0.1918], ["O", 0.1432, 0.2996, 0.7888], ["O", 0.5007, 0.1135, 0.8546], ["Si", 0.5135, 0.0758, 0.4369], ["O", 0.2032, 0.5632, 0.2971], ["O", 0.5418, 0.3103, 0.107], ["O", 0.0517, 0.9719, 0.9076], ["O", 0.6903, 0.9378, 0.2895], ["Ti", 0.5063, 0.2536, 0.9547], ["O", 0.1557, 0.7674, 0.2087], ["O", 0.7984, 0.778, 0.4031], ["Ti", 0.0857, 0.0941, 0.247], ["O", 0.4811, 0.9424, 0.6599], ["O", 0.8546, 0.3468, 0.1106], ["O", 0.5983, 0.8026, 0.776], ["O", 0.2652, 0.2821, 0.4812], ["O", 0.2497, 0.4646, 0.0905], ["N", 0.6734, 0.2199, 0.9637]]}, "run_times": ["r²SCAN and HSE06 on the channel's crystal in our DFT code (8 atoms): 28 s on 16 vCPUs (AMD EPYC).", "melt, quench and vibrations of the glass with PET-MAD, 6 runs (113 atoms): 1,363 to 2,914 s each on 4 vCPUs (AMD EPYC, Intel Xeon).", "r²SCAN relaxation of the glass in our DFT code, 6 runs (113 atoms): 298 to 844 s each on 16 vCPUs (Intel Xeon).", "levels of the glass in our DFT code, once with HSE06 and twice with dielectric-dependent PBE0, 6 runs (113 atoms): 553 to 2,884 s each on 16 vCPUs (AMD EPYC, Intel Xeon).", "melt and quench of the insulator on the channel with PET-MAD, 10 runs (254 atoms): 646 to 1,513 s each on 16 vCPUs (AMD EPYC, Intel Xeon).", "r²SCAN relaxation of the stack in our DFT code, 10 runs (254 atoms): 183 to 639 s each on 16 vCPUs (AMD EPYC, Intel Xeon)."]}